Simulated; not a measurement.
{"formula": "Cs2WF6", "space_group": "P-3m1", "property": "Bader charges", "method": {"name": "r²SCAN+U (U = 3 eV on W), with Bader's analysis of the density", "program": "our DFT code", "known_error": "In our tests on over 100 crystals, our DFT code's and VASP's mean charges of an element differed by 0.01 e in the median, and by about 0.3 e at most, in perchlorates, where our DFT code's match a calculation with all the electrons."}, "notes": ["A Bader charge is not an oxidation state: in a salt it's usually smaller, and in an alloy it also counts how the atoms share the space.", "Our own script averages the atoms' charges, and gives any maximum of the density on a bond between two like atoms of a non-metal or metalloid to those atoms.", "The values leave out spin–orbit coupling.", "The remaining notes are on the crystal's structure and ground state.", "The gap in r²SCAN+U may be too narrow, but a U on Mo or W can also open a gap in a crystal that is really a metal.", "The magnetic orders were compared without spin–orbit coupling, which is strong on W, and can change which is lowest.", "r²SCAN+U can choose the wrong magnetic order, or give one to a crystal that really has none."], "caution": "The crystal's structure or ground state is in some doubt; see the notes after the results.", "structure": {"cell": {"a": 6.288, "c": 5.029}, "sites": [["Cs", "2d", "1/3", "2/3", 0.2978], ["W", "1a", 0, 0, 0], ["F", "6i", 0.15, 0.85, 0.7765]], "relaxed_in": "r²SCAN+U (U = 3 eV on W)", "starting_structure": "a calculated one, made by putting other elements into a structure from the Materials Project or the Crystallography Open Database and relaxing it with the learned potential PET-OMat"}, "values": {"mean_charges_e": {"Cs": 0.94, "W": 2.72, "F": -0.77}, "mean_basin_volumes_Å3": {"Cs": 33.3, "W": 11.0, "F": 15.8}}, "ground_state": {"method": "r²SCAN+U", "program": "our DFT code", "energy_above_hull_meV_per_atom": 0, "magnetic_order": "ferromagnetic", "kind_of_order_is_decided_in_this_method": false}, "notes_on_the_results": {"notes": ["The remaining notes are on the crystal's structure and ground state.", "The lowest calculated mixture of competing phases rests on the fitted energy of W, with which that metal's compounds are usually off by 0.1 eV for each of its atoms, and seldom by over 0.3. Alloys and other metal-rich compounds of W are left out in r²SCAN+U, and one of them might lower the mixture.", "The magnetic order is undecided, since the lowest states are too close to rank with confidence."]}, "run_times": {"this_property": ["Our DFT code, r²SCAN+U single point with Bader charges (9 atoms, 252 k-points, spin-polarised): 30 s on 4 vCPUs (Intel Xeon)."]}}